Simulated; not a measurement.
{"formula": "Nd2RhSi3", "space_group": "P6/mmm", "property": "electric field gradients and quadrupole couplings", "method": {"name": "r²SCAN", "program": "our DFT code", "known_error": "In our tests on 74 crystals, 83 quadrupole couplings of various elements lay typically 10% from the measured ones, and within 25% four times in five, though small ones can be far off."}, "notes": ["The gradients are for atoms at rest. Vzz is the tensor's principal value of largest size. A site's number counts its element's sites in the structure's order.", "In our tests on five metals of lanthanides with 4f in the core, each relaxed in both codes, our DFT code's and VASP's gradients at atoms other than the lanthanide and Pt differed by up to a quarter, and small ones and their asymmetries by more.", "The remaining notes are on the crystal's structure and ground state.", "Nd is calculated as trivalent, with its 4f electrons held in the core, so their moment and levels are left out. Its PAW file is pslibrary's, regenerated with an added f projector that was set by agreement with VASP."], "caution": "Some of these results are doubtful; see the notes after them.", "structure": {"cell": {"a": 8.221, "c": 4.237}, "sites": [["Nd", "1a", 0, 0, 0], ["Nd", "3f", 0.5, 0, 0], ["Rh", "2d", "1/3", "2/3", 0.5], ["Si", "6m", 0.1673, 0.3346, 0.5]], "relaxed_in": "r²SCAN", "starting_structure": "a calculated one from the Materials Project"}, "values": {"sites": {"Nd1": {"Vzz_1e21_V_per_m2": null}, "Nd2": {"Vzz_1e21_V_per_m2": null}, "Rh": {"Vzz_1e21_V_per_m2": 13.1, "asymmetry": 0.0, "Vzz_axis": "along c"}, "Si": {"Vzz_1e21_V_per_m2": -1.83, "asymmetry": 0.68}}}, "ground_state": {"method": "r²SCAN", "program": "our DFT code", "energy_above_hull_meV_per_atom": 0, "magnetic_order_without_4f_moments": "none"}, "notes_on_the_results": {"notes": ["In 10²¹ V/m², Vzz comes out as +2.29 (asymmetry 0.00) at Nd1 and +7.44 (asymmetry 0.52) at Nd2. That isn't given as a value, since the 4f electrons are frozen as a round shell, which leaves out their own gradient.", "By Löwdin's projections, Rh's d orbitals hold 8.47 electrons, and dxy + dx²−y² − (dxz + dyz)/2 − dz² is −0.13, with z along the axis of Vzz. These counts move charge from anions to cations, so they compare only between sites with like neighbours, and to about 0.03 electron. A positive imbalance makes Vzz more positive, but uneven p orbitals, which aren't counted, often outweigh it.", "At Si, a coarser mesh of k-points may change the gradient by up to a quarter, or by 0.04 × 10²¹ V/m² where it is small.", "The remaining notes are on the crystal's structure and ground state.", "The crystal's relaxation began in space group P6_3/mmc with 24 atoms in the primitive cell, and ended within 0.03 Å of the higher symmetry of space group P6/mmm."]}, "run_times": {"this_property": ["Our DFT code, r²SCAN single point with electric field gradients (12 atoms, 960 k-points): 9 s on 16 vCPUs (AMD EPYC).", "Our DFT code, r²SCAN single point with electric field gradients (12 atoms, 432 k-points): 18 s on 4 vCPUs (AMD EPYC).", "Our DFT code, r²SCAN single point (12 atoms, 432 k-points): 29 s on 4 vCPUs (AMD EPYC).", "Together these used 5.5 vCPU-minutes."]}}